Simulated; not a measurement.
{"series": "the step X• + H₂O → X–OH + H (X is the site's own atom), at the dangling bonds in a stack of HfO₂/SiO₂ on Si(001)", "what_changes": "the site", "about": "These values are gathered from the members' own records, and the series may have further members that aren't given here. A pair of members is compared in the methods that have both. The methods disagree on it if two put it in opposite orders, each by more than any stated margin, and it's otherwise too close to tell if one is within that margin. Signs are counted likewise. A percentage is null where the mean size is within the margin. Agreement between methods doesn't show that they're right.", "quantities": [{"quantity": "the barrier from the start, in eV", "methods_and_checks": ["Plane-wave PAW DFT, with waves that fade out about a cutoff of 510 eV and end at 561, the one k-point (¼, ¼, ¼) and 0.01 eV of Gaussian smearing. A learned potential proposed each route, and r²SCAN and HSE06 each relaxed its ends and its elastic band, unless a member's note says otherwise. The other hybrids are single points on HSE06's path, and the other functionals on r²SCAN's. Each member has its own lowest route, so the partner atoms can differ, as well as what the series changes. A route has a start and an end. Each is this route's own local minimum, with the reactants or the products side by side, and their lowest form can lie well under it. A site alone was relaxed once from the clean stack's structure, with no search for lower forms. Against 10 measured activation energies of H₂'s reaction with dangling bonds and of the H's loss, with zero-point terms, HSE06 was 0.35 eV off on average (16% of their size). That missed our marks, but beat predicting no change between like cases. The others' mean misses were: HISS 0.36 eV (17%), r²SCAN 0.39 eV (18%). At the Si and Ge of a channel, its barriers counted from H₂ in the gas were on average 0.33 eV too low (21%), and its energies to free an H atom 0.48 eV too high (18%). Some of the measured barriers count from H₂ dissolved in the oxide, which could move that first error by 0.1 eV (6%) either way. Those are all in Si, SiGe, SiC or SiO₂, and no other material's, passivant's or step's energy was checked."], "members": [{"member": "a dangling bond on Si, backed by three Si, at H116, 0.6 Å into the Si from interface 4, the lower (001) face of Si under SiO₂", "note": "In HSE06 and r²SCAN the H that is given off ends bonded to Si9, and not as a free atom.", "HSE06": 1.21, "HISS": 1.36, "LC-ωPBE": 1.4, "r²SCAN": 1.13, "r²SCAN+rVV10": 1.13, "RPBE": 1.08}, {"member": "a dangling bond on Si, backed by two Si and one O, at H102, 0.6 Å into the Si from interface 1, the upper (001) face of Si under SiO₂", "note": "In HSE06 the molecule starts bonded to Hf140, 1.46 eV under the separated parts, so the barrier from the start includes freeing it from there. In HSE06 and r²SCAN the H that is given off ends bonded to Si83, and not as a free atom. In HSE06 and r²SCAN the program warned that an end may lie above its minimum, which would make the barrier from it too low. In HSE06 the path dips at least 0.16 eV under its end on that side of the top, so the barrier from that dip is higher.", "HSE06": 2.09, "HISS": 2.3, "LC-ωPBE": 2.34, "r²SCAN": 2.0, "r²SCAN+rVV10": 1.99, "RPBE": 1.97}, {"member": "a dangling bond on Si, backed by two Si and one O, at H114, 0.5 Å into the Si from interface 4, the lower (001) face of Si under SiO₂", "note": "In HSE06 the molecule starts bonded to Hf266, 1.14 eV under the separated parts, so the barrier from the start includes freeing it from there. In HSE06 and r²SCAN the H that is given off ends bonded to Si1, and not as a free atom.", "HSE06": 1.48, "HISS": 1.63, "LC-ωPBE": 1.63, "r²SCAN": 1.41, "r²SCAN+rVV10": 1.42, "RPBE": 1.23}], "agreement": {"margin": 0.05, "all methods": {"on_each_member's_sign": {"agree": 3, "disagree": 0}, "on_each_pair's_order": {"agree": 3, "disagree": 0}}, "HISS against HSE06": {"on_each_member's_sign": {"agree": 3, "disagree": 0}, "on_each_pair's_order": {"agree": 3, "disagree": 0}, "mean_difference": 0.17, "mean_absolute_difference_as_percent_of_the_mean_size": 10.7, "mean_absolute_difference_in_changes_between_members_as_percent_of_their_mean_size": 6.8}, "LC-ωPBE against HSE06": {"on_each_member's_sign": {"agree": 3, "disagree": 0}, "on_each_pair's_order": {"agree": 3, "disagree": 0}, "mean_difference": 0.197, "mean_absolute_difference_as_percent_of_the_mean_size": 12.3, "mean_absolute_difference_in_changes_between_members_as_percent_of_their_mean_size": 11.4}, "r²SCAN against HSE06": {"on_each_member's_sign": {"agree": 3, "disagree": 0}, "on_each_pair's_order": {"agree": 3, "disagree": 0}, "mean_difference": -0.08, "mean_absolute_difference_as_percent_of_the_mean_size": 5.0, "mean_absolute_difference_in_changes_between_members_as_percent_of_their_mean_size": 2.3}, "r²SCAN+rVV10 against HSE06": {"on_each_member's_sign": {"agree": 3, "disagree": 0}, "on_each_pair's_order": {"agree": 3, "disagree": 0}, "mean_difference": -0.08, "mean_absolute_difference_as_percent_of_the_mean_size": 5.0, "mean_absolute_difference_in_changes_between_members_as_percent_of_their_mean_size": 4.5}, "RPBE against HSE06": {"on_each_member's_sign": {"agree": 3, "disagree": 0}, "on_each_pair's_order": {"agree": 3, "disagree": 0}, "mean_difference": -0.167, "mean_absolute_difference_as_percent_of_the_mean_size": 10.5, "mean_absolute_difference_in_changes_between_members_as_percent_of_their_mean_size": 14.8}}}, {"quantity": "the reverse barrier, in eV", "methods_and_checks": ["Plane-wave PAW DFT, with waves that fade out about a cutoff of 510 eV and end at 561, the one k-point (¼, ¼, ¼) and 0.01 eV of Gaussian smearing. A learned potential proposed each route, and r²SCAN and HSE06 each relaxed its ends and its elastic band, unless a member's note says otherwise. The other hybrids are single points on HSE06's path, and the other functionals on r²SCAN's. Each member has its own lowest route, so the partner atoms can differ, as well as what the series changes. A route has a start and an end. Each is this route's own local minimum, with the reactants or the products side by side, and their lowest form can lie well under it. A site alone was relaxed once from the clean stack's structure, with no search for lower forms. Against 10 measured activation energies of H₂'s reaction with dangling bonds and of the H's loss, with zero-point terms, HSE06 was 0.35 eV off on average (16% of their size). That missed our marks, but beat predicting no change between like cases. The others' mean misses were: HISS 0.36 eV (17%), r²SCAN 0.39 eV (18%). At the Si and Ge of a channel, its barriers counted from H₂ in the gas were on average 0.33 eV too low (21%), and its energies to free an H atom 0.48 eV too high (18%). Some of the measured barriers count from H₂ dissolved in the oxide, which could move that first error by 0.1 eV (6%) either way. Those are all in Si, SiGe, SiC or SiO₂, and no other material's, passivant's or step's energy was checked."], "members": [{"member": "a dangling bond on Si, backed by three Si, at H116, 0.6 Å into the Si from interface 4, the lower (001) face of Si under SiO₂", "note": "In HSE06 and r²SCAN the H that is given off ends bonded to Si9, and not as a free atom.", "HSE06": 0.88, "HISS": 1.03, "LC-ωPBE": 1.07, "r²SCAN": 0.88, "r²SCAN+rVV10": 0.87, "RPBE": 0.71}, {"member": "a dangling bond on Si, backed by two Si and one O, at H102, 0.6 Å into the Si from interface 1, the upper (001) face of Si under SiO₂", "note": "In HSE06 the molecule starts bonded to Hf140, 1.46 eV under the separated parts, so the barrier from the start includes freeing it from there. In HSE06 and r²SCAN the H that is given off ends bonded to Si83, and not as a free atom. In HSE06 and r²SCAN the program warned that an end may lie above its minimum, which would make the barrier from it too low. In HSE06 the path dips at least 0.16 eV under its end on that side of the top, so the barrier from that dip is higher.", "HSE06": 0.65, "HISS": 0.77, "LC-ωPBE": 0.84, "r²SCAN": 0.67, "r²SCAN+rVV10": 0.65, "RPBE": 0.59}, {"member": "a dangling bond on Si, backed by two Si and one O, at H114, 0.5 Å into the Si from interface 4, the lower (001) face of Si under SiO₂", "note": "In HSE06 the molecule starts bonded to Hf266, 1.14 eV under the separated parts, so the barrier from the start includes freeing it from there. In HSE06 and r²SCAN the H that is given off ends bonded to Si1, and not as a free atom.", "HSE06": 1.61, "HISS": 1.79, "LC-ωPBE": 1.85, "r²SCAN": 1.59, "r²SCAN+rVV10": 1.55, "RPBE": 1.31}], "agreement": {"margin": 0.05, "all methods": {"on_each_member's_sign": {"agree": 3, "disagree": 0}, "on_each_pair's_order": {"agree": 3, "disagree": 0}}, "HISS against HSE06": {"on_each_member's_sign": {"agree": 3, "disagree": 0}, "on_each_pair's_order": {"agree": 3, "disagree": 0}, "mean_difference": 0.15, "mean_absolute_difference_as_percent_of_the_mean_size": 14.3, "mean_absolute_difference_in_changes_between_members_as_percent_of_their_mean_size": 6.2}, "LC-ωPBE against HSE06": {"on_each_member's_sign": {"agree": 3, "disagree": 0}, "on_each_pair's_order": {"agree": 3, "disagree": 0}, "mean_difference": 0.207, "mean_absolute_difference_as_percent_of_the_mean_size": 19.7, "mean_absolute_difference_in_changes_between_members_as_percent_of_their_mean_size": 5.2}, "r²SCAN against HSE06": {"on_each_member's_sign": {"agree": 3, "disagree": 0}, "on_each_pair's_order": {"agree": 3, "disagree": 0}, "mean_difference": 0.0, "mean_absolute_difference_as_percent_of_the_mean_size": 1.3, "mean_absolute_difference_in_changes_between_members_as_percent_of_their_mean_size": 4.2}, "r²SCAN+rVV10 against HSE06": {"on_each_member's_sign": {"agree": 3, "disagree": 0}, "on_each_pair's_order": {"agree": 3, "disagree": 0}, "mean_difference": -0.0233, "mean_absolute_difference_as_percent_of_the_mean_size": 2.2, "mean_absolute_difference_in_changes_between_members_as_percent_of_their_mean_size": 6.3}, "RPBE against HSE06": {"on_each_member's_sign": {"agree": 3, "disagree": 0}, "on_each_pair's_order": {"agree": 3, "disagree": 0}, "mean_difference": -0.177, "mean_absolute_difference_as_percent_of_the_mean_size": 16.9, "mean_absolute_difference_in_changes_between_members_as_percent_of_their_mean_size": 25.0}}}, {"quantity": "the reaction energy, in eV", "methods_and_checks": ["Plane-wave PAW DFT, with waves that fade out about a cutoff of 510 eV and end at 561, the one k-point (¼, ¼, ¼) and 0.01 eV of Gaussian smearing. A learned potential proposed each route, and r²SCAN and HSE06 each relaxed its ends and its elastic band, unless a member's note says otherwise. The other hybrids are single points on HSE06's path, and the other functionals on r²SCAN's. Each member has its own lowest route, so the partner atoms can differ, as well as what the series changes. A route has a start and an end. Each is this route's own local minimum, with the reactants or the products side by side, and their lowest form can lie well under it. A site alone was relaxed once from the clean stack's structure, with no search for lower forms. Against 10 measured activation energies of H₂'s reaction with dangling bonds and of the H's loss, with zero-point terms, HSE06 was 0.35 eV off on average (16% of their size). That missed our marks, but beat predicting no change between like cases. The others' mean misses were: HISS 0.36 eV (17%), r²SCAN 0.39 eV (18%). At the Si and Ge of a channel, its barriers counted from H₂ in the gas were on average 0.33 eV too low (21%), and its energies to free an H atom 0.48 eV too high (18%). Some of the measured barriers count from H₂ dissolved in the oxide, which could move that first error by 0.1 eV (6%) either way. Those are all in Si, SiGe, SiC or SiO₂, and no other material's, passivant's or step's energy was checked."], "members": [{"member": "a dangling bond on Si, backed by three Si, at H116, 0.6 Å into the Si from interface 4, the lower (001) face of Si under SiO₂", "note": "In HSE06 and r²SCAN the H that is given off ends bonded to Si9, and not as a free atom.", "HSE06": 0.33, "HISS": 0.32, "LC-ωPBE": 0.33, "r²SCAN": 0.25, "r²SCAN+rVV10": 0.26, "RPBE": 0.37}, {"member": "a dangling bond on Si, backed by two Si and one O, at H102, 0.6 Å into the Si from interface 1, the upper (001) face of Si under SiO₂", "note": "In HSE06 the molecule starts bonded to Hf140, 1.46 eV under the separated parts, so the barrier from the start includes freeing it from there. In HSE06 and r²SCAN the H that is given off ends bonded to Si83, and not as a free atom. In HSE06 and r²SCAN the program warned that an end may lie above its minimum, which would make the barrier from it too low. In HSE06 the path dips at least 0.16 eV under its end on that side of the top, so the barrier from that dip is higher.", "HSE06": 1.44, "HISS": 1.53, "LC-ωPBE": 1.5, "r²SCAN": 1.32, "r²SCAN+rVV10": 1.33, "RPBE": 1.39}, {"member": "a dangling bond on Si, backed by two Si and one O, at H114, 0.5 Å into the Si from interface 4, the lower (001) face of Si under SiO₂", "note": "In HSE06 the molecule starts bonded to Hf266, 1.14 eV under the separated parts, so the barrier from the start includes freeing it from there. In HSE06 and r²SCAN the H that is given off ends bonded to Si1, and not as a free atom.", "HSE06": -0.13, "HISS": -0.16, "LC-ωPBE": -0.22, "r²SCAN": -0.18, "r²SCAN+rVV10": -0.13, "RPBE": -0.08}], "agreement": {"margin": 0.05, "all methods": {"on_each_member's_sign": {"agree": 3, "disagree": 0}, "on_each_pair's_order": {"agree": 3, "disagree": 0}}, "HISS against HSE06": {"on_each_member's_sign": {"agree": 3, "disagree": 0}, "on_each_pair's_order": {"agree": 3, "disagree": 0}, "mean_difference": 0.0167, "mean_absolute_difference_as_percent_of_the_mean_size": 6.8, "mean_absolute_difference_in_changes_between_members_as_percent_of_their_mean_size": 7.6}, "LC-ωPBE against HSE06": {"on_each_member's_sign": {"agree": 3, "disagree": 0}, "on_each_pair's_order": {"agree": 3, "disagree": 0}, "mean_difference": -0.01, "mean_absolute_difference_as_percent_of_the_mean_size": 7.9, "mean_absolute_difference_in_changes_between_members_as_percent_of_their_mean_size": 9.6}, "r²SCAN against HSE06": {"on_each_member's_sign": {"agree": 3, "disagree": 0}, "on_each_pair's_order": {"agree": 3, "disagree": 0}, "mean_difference": -0.0833, "mean_absolute_difference_as_percent_of_the_mean_size": 13.2, "mean_absolute_difference_in_changes_between_members_as_percent_of_their_mean_size": 4.5}, "r²SCAN+rVV10 against HSE06": {"on_each_member's_sign": {"agree": 3, "disagree": 0}, "on_each_pair's_order": {"agree": 3, "disagree": 0}, "mean_difference": -0.06, "mean_absolute_difference_as_percent_of_the_mean_size": 9.5, "mean_absolute_difference_in_changes_between_members_as_percent_of_their_mean_size": 7.0}, "RPBE against HSE06": {"on_each_member's_sign": {"agree": 3, "disagree": 0}, "on_each_pair's_order": {"agree": 3, "disagree": 0}, "mean_difference": 0.0133, "mean_absolute_difference_as_percent_of_the_mean_size": 7.4, "mean_absolute_difference_in_changes_between_members_as_percent_of_their_mean_size": 6.4}}}, {"quantity": "the top's height over the separated reactants, with the site neutral, any molecule in the gas and any carrier at the band edge of Si, in eV", "methods_and_checks": ["Plane-wave PAW DFT, with waves that fade out about a cutoff of 510 eV and end at 561, the one k-point (¼, ¼, ¼) and 0.01 eV of Gaussian smearing. A learned potential proposed each route, and r²SCAN and HSE06 each relaxed its ends and its elastic band, unless a member's note says otherwise. The other hybrids are single points on HSE06's path, and the other functionals on r²SCAN's. Each member has its own lowest route, so the partner atoms can differ, as well as what the series changes. A route has a start and an end. Each is this route's own local minimum, with the reactants or the products side by side, and their lowest form can lie well under it. A site alone was relaxed once from the clean stack's structure, with no search for lower forms. Against 10 measured activation energies of H₂'s reaction with dangling bonds and of the H's loss, with zero-point terms, HSE06 was 0.35 eV off on average (16% of their size). That missed our marks, but beat predicting no change between like cases. The others' mean misses were: HISS 0.36 eV (17%), r²SCAN 0.39 eV (18%). At the Si and Ge of a channel, its barriers counted from H₂ in the gas were on average 0.33 eV too low (21%), and its energies to free an H atom 0.48 eV too high (18%). Some of the measured barriers count from H₂ dissolved in the oxide, which could move that first error by 0.1 eV (6%) either way. Those are all in Si, SiGe, SiC or SiO₂, and no other material's, passivant's or step's energy was checked."], "members": [{"member": "a dangling bond on Si, backed by three Si, at H116, 0.6 Å into the Si from interface 4, the lower (001) face of Si under SiO₂", "note": "In HSE06 and r²SCAN the H that is given off ends bonded to Si9, and not as a free atom.", "HSE06": 1.35, "HISS": 1.47, "LC-ωPBE": 1.55, "r²SCAN": 1.06, "r²SCAN+rVV10": 0.84, "RPBE": 1.64}, {"member": "a dangling bond on Si, backed by two Si and one O, at H102, 0.6 Å into the Si from interface 1, the upper (001) face of Si under SiO₂", "note": "In HSE06 the molecule starts bonded to Hf140, 1.46 eV under the separated parts, so the barrier from the start includes freeing it from there. In HSE06 and r²SCAN the H that is given off ends bonded to Si83, and not as a free atom. In HSE06 and r²SCAN the program warned that an end may lie above its minimum, which would make the barrier from it too low. In HSE06 the path dips at least 0.16 eV under its end on that side of the top, so the barrier from that dip is higher.", "HSE06": 0.62, "HISS": 0.71, "LC-ωPBE": 0.84, "r²SCAN": 0.35, "r²SCAN+rVV10": 0.14, "RPBE": 0.99}, {"member": "a dangling bond on Si, backed by two Si and one O, at H114, 0.5 Å into the Si from interface 4, the lower (001) face of Si under SiO₂", "note": "In HSE06 the molecule starts bonded to Hf266, 1.14 eV under the separated parts, so the barrier from the start includes freeing it from there. In HSE06 and r²SCAN the H that is given off ends bonded to Si1, and not as a free atom.", "HSE06": 0.34, "HISS": 0.36, "LC-ωPBE": 0.44, "r²SCAN": 0.06, "r²SCAN+rVV10": -0.15, "RPBE": 0.57}], "agreement": {"margin": 0.05, "all methods": {"on_each_member's_sign": {"agree": 2, "disagree": 1}, "on_each_pair's_order": {"agree": 3, "disagree": 0}}, "HISS against HSE06": {"on_each_member's_sign": {"agree": 3, "disagree": 0}, "on_each_pair's_order": {"agree": 3, "disagree": 0}, "mean_difference": 0.0767, "mean_absolute_difference_as_percent_of_the_mean_size": 10.0, "mean_absolute_difference_in_changes_between_members_as_percent_of_their_mean_size": 9.9}, "LC-ωPBE against HSE06": {"on_each_member's_sign": {"agree": 3, "disagree": 0}, "on_each_pair's_order": {"agree": 3, "disagree": 0}, "mean_difference": 0.173, "mean_absolute_difference_as_percent_of_the_mean_size": 22.5, "mean_absolute_difference_in_changes_between_members_as_percent_of_their_mean_size": 11.9}, "r²SCAN against HSE06": {"on_each_member's_sign": {"agree": 3, "disagree": 0}, "on_each_pair's_order": {"agree": 3, "disagree": 0}, "mean_difference": -0.28, "mean_absolute_difference_as_percent_of_the_mean_size": 36.4, "mean_absolute_difference_in_changes_between_members_as_percent_of_their_mean_size": 2.0}, "r²SCAN+rVV10 against HSE06": {"on_each_member's_sign": {"agree": 2, "disagree": 1}, "on_each_pair's_order": {"agree": 3, "disagree": 0}, "mean_difference": -0.493, "mean_absolute_difference_as_percent_of_the_mean_size": 64.1, "mean_absolute_difference_in_changes_between_members_as_percent_of_their_mean_size": 3.0}, "RPBE against HSE06": {"on_each_member's_sign": {"agree": 3, "disagree": 0}, "on_each_pair's_order": {"agree": 3, "disagree": 0}, "mean_difference": 0.297, "mean_absolute_difference_as_percent_of_the_mean_size": 38.5, "mean_absolute_difference_in_changes_between_members_as_percent_of_their_mean_size": 13.9}}}]}